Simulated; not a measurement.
{"formula": "Cs2TlCd2Cl7", "space_group": "I4/mmm", "property": "refractive index and optical absorption", "method": {"name": "r²SCAN+rVV10 by independent particles, moved to HSE06's gap, without excitons, local fields, phonons or spin–orbit coupling", "program": "dft", "known_error": "In our tests on 54 crystals with direct gaps over 1.2 eV, it missed the refractive index measured below the gap by 3% on average, while Abbe numbers were about a quarter too high, and absorption near the edge was often only half the measured."}, "notes": ["If p, d or f levels of Tl form a band edge, spin–orbit coupling mixes them, which can brighten a weak or forbidden transition, though not one that parity forbids.", "The onsets share the error of HSE06's gap. In our tests on 31 oxides and halides of Zn, Cd, Ga, In, Ge, Sn or Sb, HSE06's gap was nearly always narrower than the measured one, by 0.55 eV on average.", "In our tests on five halides of Tl or Pb, HSE06's gap with the coupling was 0.4 to 1.0 eV narrower than the measured one.", "Coordinates of k are in the reciprocal axes of the conventional cell.", "The remaining notes are on the crystal's structure and ground state.", "Without spin–orbit coupling, the gap in r²SCAN+rVV10 of a halide of Tl or Pb is typically about 10% too narrow."], "values": {"refractive_index_at_long_wavelengths": 1.8, "electronic_permittivity": 3.24, "refractive_index_at_589_nm": 1.84, "refractive_index_at_589_nm_by_polarisation": {"across c": 1.83, "along c": 1.84}, "birefringence_at_long_wavelengths": 0.005, "birefringence_at_589_nm": 0.005, "abbe_number": 32, "onset_of_direct_absorption_at_1_per_μm_eV": 4.52, "onset_above_band_gap_eV": 0.61, "onset_of_direct_absorption_at_10_per_μm_eV": 5.94, "direct_absorption_at_589_nm_per_μm": 0, "efficiency_of_an_ideal_solar_cell_0.5_μm_thick_by_direct_absorption_percent": 0.0}, "structure": {"cell": {"a": 5.194, "c": 26.919}, "sites": [["Cs", "4e", 0, 0, 0.1799], ["Tl", "2a", 0, 0, 0], ["Cd", "4e", 0, 0, 0.4032], ["Cl", "2b", 0, 0, 0.5], ["Cl", "4e", 0, 0, 0.3076], ["Cl", "8g", 0, 0.5, 0.0903]], "relaxed_in": "r²SCAN+rVV10", "starting_structure": "a calculated one from the Alexandria database"}, "ground_state": {"method": "r²SCAN+rVV10", "program": "dft", "energy_above_hull_meV_per_atom": 27, "magnetic_order": "none"}, "notes_on_the_results": {"notes": ["Every transition is moved up by 0.69 eV, which makes the least direct gap 4.46 eV, as in HSE06. The band gap in HSE06 is 3.91 eV, and without phonons nothing is absorbed between the two.", "The transition across r²SCAN+rVV10's least direct gap, at the zone-boundary point k = (0, 0, 1), is forbidden or nearly so: its Kane energy 2|p|²/m is under 0.01 eV. The first transition at that point whose mean Kane energy is 1 eV or more lies 0.15 eV higher.", "The polarisations' onsets lie close together: their spread, from where one reaches 1 per μm to where all do, is 0.06 eV.", "Up to 11 eV, the mean ε₂, smoothed by 0.1 eV, has peaks of 4.8 at 7.0 eV and 3.2 at 9.5 eV."]}, "run_times": {"this_property": ["HSE06 single point with band energies (12 atoms, 25 k-points, bands at 4 k-points): 20 s on 16 vCPUs (Intel Xeon).", "r²SCAN+rVV10 single point with independent-particle optics (12 atoms, 64 k-points, 124 bands, k·p interpolation between the k-points): 68 s on 4 vCPUs (Intel Xeon).", "r²SCAN+rVV10 single point with independent-particle optics (12 atoms, 64 k-points, 1 k-point for the optics, 31 empty bands): 41 s on 4 vCPUs (Intel Xeon).", "Together these used 13 vCPU-minutes."]}}